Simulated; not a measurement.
{"formula": "RbKGa3", "space_group": "I4/mmm", "property": "relaxed structure and formation energy", "method": {"name": "r²SCAN", "program": "dft", "known_error": "On alloys and other crystals with few anions or none in our tests, it missed measured formation enthalpies by 0.05 eV per atom and volumes by 1.5% on average. Its competing phases and elements may have used any of our builds. Put on one zero, their energies agreed within 0.13 meV per atom in nine of ten, but about one magnetic run in fifty ended in another state."}, "notes": ["A learned potential took the relaxation's first steps, and DFT finished it. No distortion of lower symmetry was looked for, except any that an order of spins or orbitals brings, so the crystal may be unstable against one.", "The hull is built from a list of measured and predicted phases of these elements, in the same method. Most of those were relaxed by a learned potential and then loosely by DFT, which in a few left the potential's cell as it was.", "A label such as Ga1 counts that element's sites, in the structure's order.", "The formation energy is relative to bcc Rb, bcc K and α-Ga.", "Our list of phases has no other structure of this formula, so none was compared."], "caution": "Some of these results are doubtful; see the notes after them.", "values": {"formation_energy_eV_per_atom": -0.218, "energy_above_hull_meV_per_atom": 2, "cohesive_energy_eV_per_atom": 2.24, "band_gap_eV": 0.42, "gap_is_direct": false, "least_direct_gap_eV": 0.53, "density_g_per_cm3": 3.89, "volume_Å3_per_atom": 28.48, "magnetic_order": "none", "dimensions_of_bonding": 3, "is_polar": false, "nearest_neighbours_Å": {"Ga–Ga": 2.53, "Rb–Rb": 3.39, "K–Ga": 3.53}, "neighbours": {"Rb": "1 Rb at 3.39 Å, 4 K at 3.71 Å and 9 Ga (8 at 3.72 and 1 at 3.85 Å)", "K": "8 Ga (4 at 3.53 and 4 at 4.00 Å) and 4 Rb at 3.71 Å", "Ga1": "4 Ga at 2.72 Å, 4 K at 3.53 Å and 1 Rb at 3.85 Å", "Ga2": "5 Ga (1 at 2.53, 2 at 2.54 and 2 at 2.72 Å), 4 Rb at 3.72 Å and 2 K at 4.00 Å [1 more Ga at 3.59 Å]"}, "lowest_mixture_of_other_formulas": [{"formula": "K2Ga3", "space_group": "I4/mmm", "share_of_atoms": 0.5, "formation_energy_eV_per_atom": -0.231, "structure_is_from": "the Materials Project"}, {"formula": "Rb2Ga3", "space_group": "I4/mmm", "share_of_atoms": 0.5, "formation_energy_eV_per_atom": -0.209, "structure_is_by_analogy": true}], "energy_above_that_mixture_meV_per_atom": 2}, "structure": {"cell": {"a": 6.127, "c": 15.174}, "sites": [["Rb", "4e", 0, 0, 0.3884], ["K", "4d", 0, 0.5, 0.25], ["Ga", "4e", 0, 0, 0.1345], ["Ga", "8i", 0.2933, 0, 0]], "relaxed_in": "r²SCAN", "before_relaxation": {"source": "a calculated one from the Open Quantum Materials Database", "space_group": "I4/mmm", "cell": {"a": 6.221, "c": 15.139}, "sites": [["Rb", "4e", 0, 0, 0.3889], ["K", "4d", 0, 0.5, 0.25], ["Ga", "4e", 0, 0, 0.139], ["Ga", "8i", 0.2941, 0, 0]]}}, "notes_on_the_results": {"notes": ["With a gap as narrow as this crystal's, r²SCAN can put the wrong valley lowest, as it does in Ge.", "No moments survive from a start with parallel spins.", "The band gap is indirect, from a point near k = (0.36, 0.36, 0) to a point near k = (0.4, 0.4, 1). At their nearest, the two edges' k-points lie 0.25 Å⁻¹ apart. The least direct gap lies at a point near k = (0.57, 0.43, 0). Here k is in the reciprocal axes of the conventional cell.", "In r²SCAN, a gap as narrow as this crystal's is often half the real one, or less."]}, "run_times": {"relaxation_and_ground_state": ["The learned potential PET-MAD, first guess at the structure, which DFT may not use (10 atoms): 11 s on 4 vCPUs (Intel Xeon).", "r²SCAN single point, 2 runs (10 atoms): 17 s (147 k-points) and 18 s (32 k-points, spin-polarised) on 4 vCPUs (Intel Xeon).", "r²SCAN relaxation (10 atoms, 75 k-points, 5 steps): 35 s on 4 vCPUs (Intel Xeon).", "r²SCAN single point with band energies, 3 runs (10 atoms, 75 k-points): from 23 s (bands at 30 k-points) to 32 s (bands at 63 k-points) on 4 vCPUs (Intel Xeon), summing to 81 s.", "Together these used 11 vCPU-minutes."]}}